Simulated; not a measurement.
{"reaction": "MoCp2H2 + H2 → MoCpH3 + CpH", "what": "Exchange of Cp in bis(cyclopentadienyl)dihydridomolybdenum with H2, in the gas", "ligands": {"Cp": "cyclopentadienyl"}, "about": "Each species is calculated as one uncharged molecule in vacuum, in its lowest form found, whatever its form in a real solid, liquid or vapour. Molecules are chosen to fill series, and some have never been made.", "series": ["Exchange of X in MoH2X2 with H2, in the gas"], "method": {"program": "The DFT code, in Gaussian basis sets, with all electrons and scalar relativity (X2C).", "structures": "Shapes, conformers and spins were searched with the learned potential OrbMol-v2. The lowest few of each spin were then relaxed in PBE0-D3(BJ), which also gave the harmonic vibrations. That used x2c-TZVPPall on C and H, and the energies' basis on other atoms.", "energies": "Single points on those structures, each with a search for lower electronic states, in x2c-TZVPPall (quadruple zeta from K on) with added diffuse functions, and with no counterpoise correction. Open shells are unrestricted, and so is a singlet where that lowers it. Each species has the spin that is lowest in ωB97M-V, which is the main method. ωB97M(2) is a double hybrid. Its second-order term can fail badly for a partly filled d shell, above all in the first row.", "CCSD(T)": "On restricted Hartree–Fock orbitals, in x2c-TZVPPall, plus MP2's change on going to x2c-QZVPPall with added diffuse functions. Hf to Hg instead have cc-pwCVTZ-PP and cc-pwCVQZ-PP, with core potentials. The valence is correlated, with any shells just under it, and the rest is frozen. It isn't extrapolated to a complete basis.", "thermal_terms": "An ideal gas at 1 bar, of rigid rotors with PBE0-D3(BJ)'s unscaled harmonic vibrations. The entropy of modes under about 100 cm⁻¹ is damped by Grimme's formula. Only one conformer counts, so entropies and free energies of floppy molecules are rough. All the methods share these terms, and the spin–orbit shift.", "charges_and_bond_orders": "Intrinsic charges and spin populations come from the DFT code's own form of intrinsic atomic orbitals, and bond orders are Wiberg–Mayer indices in similar orbitals.", "spin_orbit_coupling": "Its shift is that of self-consistent two-component PBE0, in a triple-zeta basis with spin–orbit core potentials on heavy atoms. A light degenerate radical has its first-order lowering instead, and a free F, Cl or Br atom has its hydride's shift plus that lowering (an atom's from the DFT code's built-in PBE atom)."}, "check_against_measurements": "This reaction counts as unchecked, as the check had too few cases like it. On 30 measured exchange enthalpies (nearly all the mean, per ligand, of replacing all of a centre's halides, methyls or hydrides with HF or water), ωB97M-V is off by a mean of 5 kJ/mol (11%), and passes the marks that were set beforehand.", "check_of_the_search": "Of 139 random reactions that were searched again, with 2.5 times the effort and other random starts, 0 of 263 species and 2 of 32 saddles came out over 4 kJ/mol lower. The largest fall in a barrier was 41 kJ/mol (13%). The reaction enthalpies moved by a mean of 0.1 kJ/mol (0.04%). That leaves out 1 whose repeat hadn't ended.", "doubts": ["Some of these results are doubtful; see the notes after them."], "products_less_reactants": {"enthalpy_at_298_K_kJ_per_mol": {"ωB97M-V": 318.2, "PBE0-D3(BJ)": 317.5, "r²SCAN-D4": 315.4, "ωB97M(2)": 367.2, "CCSD(T)": 349.6}, "agreement": "The 5 values agree on its sign. They span 52 kJ/mol, or 16% of ωB97M-V's.", "its_parts_kJ_per_mol": {"ωB97M-V electronic energy": 318.3, "spin–orbit shift": -0.3, "PBE0-D3(BJ) zero-point energy": 2.1, "heating to 298 K": -1.9}, "PBE0-D3(BJ)_entropy_at_298_K_J_per_mol_K": 107, "ωB97M-V_Gibbs_energy_at_1_bar_kJ_per_mol": {"298 K": 286, "500 K": 265, "700 K": 244}, "D3(BJ)_dispersion's_part_of_PBE0's_value_kJ_per_mol": 18.8}, "barrier": {"path": "One step, in the reactant's spin, in which one molecule of the co-reactant binds to the centre, and passes a hydrogen to the leaving ligand's donor atom. No other mechanism was searched, and one may be faster. Oxidative addition followed by reductive elimination, a common path on a centre with d electrons to spare, wasn't searched. No saddle in the product's spin was searched, nor the crossing to it, so the real rate may be higher or lower by powers of ten.", "search": "It's the lowest found in 24 tries with the learned potential OrbMol-v2, refined in PBE0-D3(BJ). It was followed downhill to both sides in PBE0-D3(BJ) too.", "check_against_measurements": "This kind of step is unchecked, as the check had no such case. A check on 9 measured activation energies (of β-hydride elimination from alkyls of B, Al and Ga, and of the decay of SiH4, Si2H6 and GeH4) missed its marks, as only 5 gave a saddle in PBE0. With ωB97M-V added for such saddles, 9 of the same cases give one, and ωB97M-V is off by a mean of 10 kJ/mol (6.3%), and most on Si2H6, whose saddle lies under its products. Its changes between like molecules are 83% off, and too few are clear for a verdict.", "notes": ["The saddle is a singlet, and leads to products of that spin or to their complex. Reaching the triplet product needs a change of spin, and a saddle in that spin may lie lower.", "In enthalpy the saddle lies below the separate products, so parting those takes more than this barrier."], "from_the_separate_reactants_to_the_saddle_without_tunnelling": {"enthalpy_at_298_K_kJ_per_mol": {"ωB97M-V": 227.9, "PBE0-D3(BJ)": 207.2, "r²SCAN-D4": 202.6, "ωB97M(2)": 227.8, "CCSD(T)": 219.1}, "agreement": "The 5 values agree on its sign. They span 25 kJ/mol, or 11% of ωB97M-V's.", "its_parts_kJ_per_mol": {"ωB97M-V electronic energy": 228.0, "spin–orbit shift": 0.0, "PBE0-D3(BJ) zero-point energy": 6.6, "heating to 298 K": -6.7}, "PBE0-D3(BJ)_entropy_at_298_K_J_per_mol_K": -105, "ωB97M-V_Gibbs_energy_at_1_bar_kJ_per_mol": {"298 K": 259, "500 K": 282, "700 K": 305}, "D3(BJ)_dispersion's_part_of_PBE0's_value_kJ_per_mol": -6.5}, "saddle_in_PBE0-D3(BJ)": {"imaginary_wavenumber_cm⁻¹": 1040, "breaking": [{"bond": "H–H", "length_Å": 1.254, "order": 0.25}, {"bond": "Mo–C", "length_Å": 2.434, "order": 0.31}], "forming": [{"bond": "C–H", "length_Å": 1.509, "order": 0.38}, {"bond": "Mo–H", "length_Å": 1.714, "order": 0.54}], "moving_hydrogen's_intrinsic_charge_e": 0.09, "centre's_intrinsic_charge_e": 0.65, "atoms_Å": "Mo 0.000 0.000 0.000; C -1.910 1.302 -0.158; C -1.697 0.962 1.205; C -0.490 1.567 1.639; C 0.058 2.261 0.537; C -0.822 2.104 -0.571; H -2.751 1.010 -0.765; H -2.344 0.348 1.812; H -0.062 1.501 2.625; H 0.979 2.818 0.535; H -0.699 2.556 -1.541; C -0.990 -2.222 0.101; C 0.026 -3.297 0.296; C 1.052 -2.977 -0.510; C 0.688 -1.808 -1.320; C -0.732 -1.607 -1.193; H -1.985 -2.280 0.527; H 0.002 -4.021 1.096; H 2.020 -3.456 -0.540; H 1.244 -1.541 -2.207; H -1.464 -1.386 -1.955; H 0.479 0.521 -1.511; H 1.629 0.393 -0.086; H 0.906 -0.708 1.271; H -0.073 -1.448 1.017"}}, "rates": {"method": "Transition-state theory for this one path, with no tunnelling or recrossing, for a free precursor molecule in 100 Pa of the co-reactant. It's capped where the step or its reverse would outrun the collisions of hard spheres 5 Å across. Oxidative addition followed by reductive elimination, a common path on a centre with d electrons to spare, wasn't searched. No saddle in the product's spin was searched, nor the crossing to it, so the real rate may be higher or lower by powers of ten. It's the forward rate alone, in the high-pressure limit, so a small molecule at a reactor's pressure can be far slower, and a surface far faster. The rates aren't checked against measurements, and an error of 10 kJ/mol changes one 8-fold at 300 °C. The methods share their entropies, whose error can be tenfold too, and isn't in the spread.", "200 °C": {"log10_of_the_rate_per_s": {"ωB97M-V": -22.8, "PBE0-D3(BJ)": -22.7, "r²SCAN-D4": -22.5, "ωB97M(2)": -28.2, "CCSD(T)": -26.2}, "spread_across_methods_in_powers_of_ten": 5.7, "in_ωB97M-V": {"set_by": "the products' parting", "ΔH_kJ_per_mol": 316, "log10_of_the_prefactor_of_exp(−ΔH/RT)_per_s": 12.1}}, "300 °C": {"log10_of_the_rate_per_s": {"ωB97M-V": -16.7, "PBE0-D3(BJ)": -16.6, "r²SCAN-D4": -16.5, "ωB97M(2)": -21.2, "CCSD(T)": -19.6}, "spread_across_methods_in_powers_of_ten": 4.7, "in_ωB97M-V": {"set_by": "the products' parting", "ΔH_kJ_per_mol": 314, "log10_of_the_prefactor_of_exp(−ΔH/RT)_per_s": 12.0}}, "400 °C": {"log10_of_the_rate_per_s": {"ωB97M-V": -13.3, "PBE0-D3(BJ)": -12.4, "r²SCAN-D4": -12.2, "ωB97M(2)": -16.3, "CCSD(T)": -14.9}, "spread_across_methods_in_powers_of_ten": 4.0, "in_ωB97M-V": {"set_by": "the saddle", "ΔH_kJ_per_mol": 224, "log10_of_the_prefactor_of_exp(−ΔH/RT)_per_s": 4.2}}}, "species": [{"species": "MoCp2H2", "name": "bis(cyclopentadienyl)dihydridomolybdenum", "formula": "C10H12Mo", "spin": "singlet", "spins_tried": ["singlet", "triplet"], "starts_relaxed": {"by the learned potential": 38, "by DFT, until clearly higher": 2}, "in_PBE0-D3(BJ)": {"bonds_to_the_centre": [{"ligand": "Cp", "count": 2, "binds": "by 5 of its 5 possible donor atoms", "distances_Å": {"Mo–C": [2.227, 2.267, 2.267, 2.317, 2.317]}, "sum_of_those_bonds'_orders": 1.72, "ligand's_intrinsic_charge_e": -0.21}, {"ligand": "H", "count": 2, "distances_Å": {"Mo–H": 1.675}, "bond_order": 0.76, "relaxed_force_constant_N_per_m": 215, "ligand's_intrinsic_charge_e": -0.12}], "angles_degrees": {"Cp–Mo–Cp": [153], "Cp–Mo–H": [100, 101], "H–Mo–H": [75]}, "centre's_charge_e": {"intrinsic": 0.64, "Bader": 1.28}, "dipole_moment_D": 1.26, "highest_filled_level_eV": -4.93, "orbital_gap_eV": 4.6, "zero_point_energy_kJ_per_mol": 487.4, "entropy_at_298_K_J_per_mol_K": 386, "strongest_harmonic_infrared_bands_[cm⁻¹,km/mol]": [[775, 93], [819, 45], [1035, 20], [1933, 33], [1954, 54]], "atoms_Å": "Mo 0.000 0.000 0.000; C -1.626 1.579 -0.051; C -1.575 0.971 1.240; C -0.318 1.282 1.842; C 0.394 2.089 0.920; C -0.402 2.270 -0.232; H -2.453 1.563 -0.741; H -2.366 0.399 1.697; H 0.013 1.003 2.828; H 1.384 2.489 1.068; H -0.120 2.830 -1.108; C -1.002 -1.951 0.388; C 0.339 -2.066 0.867; C 1.191 -1.969 -0.262; C 0.396 -1.791 -1.415; C -0.968 -1.774 -1.028; H -1.892 -2.018 0.992; H 0.650 -2.244 1.882; H 2.267 -2.012 -0.242; H 0.765 -1.675 -2.420; H -1.814 -1.693 -1.690; H 0.492 0.536 -1.509; H 1.643 0.276 0.162"}}, {"species": "H2", "name": "hydrogen", "formula": "H2", "smiles": "[H][H]", "spin": "singlet"}, {"species": "MoCpH3", "name": "(cyclopentadienyl)trihydridomolybdenum", "formula": "C5H8Mo", "spin": "triplet", "⟨S²⟩_in_ωB97M-V": 2.013, "spins_tried": ["singlet", "triplet"], "electronic_energies_of_other_low_spins_over_this_one_kJ_per_mol": {"singlet": {"ωB97M-V": 7.4, "PBE0-D3(BJ)": 12.9, "r²SCAN-D4": 14.6, "ωB97M(2)": -5.4}}, "starts_relaxed": {"by the learned potential": 50, "by DFT, until clearly higher": 5}, "in_PBE0-D3(BJ)": {"bonds_to_the_centre": [{"ligand": "Cp", "count": 1, "binds": "by 5 of its 5 possible donor atoms", "distances_Å": {"Mo–C": [2.27, 2.33, 2.33, 2.359, 2.36]}, "sum_of_those_bonds'_orders": 1.48, "ligand's_intrinsic_charge_e": -0.19}, {"ligand": "H", "count": 3, "distances_Å": {"Mo–H": 1.707}, "bond_order": 0.74, "relaxed_force_constant_N_per_m": 190, "ligand's_intrinsic_charge_e": -0.21}], "angles_degrees": {"Cp–Mo–H": [115, 167], "H–Mo–H": [63, 125]}, "centre's_charge_e": {"intrinsic": 0.78, "Bader": 1.27}, "centre's_intrinsic_spin_population": 2.05, "dipole_moment_D": 3.55, "highest_filled_level_eV": -6.28, "orbital_gap_eV": 4.15, "zero_point_energy_kJ_per_mol": 272.1, "entropy_at_298_K_J_per_mol_K": 350, "strongest_harmonic_infrared_bands_[cm⁻¹,km/mol]": [[207, 86], [746, 169], [821, 57], [1860, 212], [1898, 169]], "atoms_Å": "Mo 0.000 0.000 0.000; C 2.310 0.297 0.062; C 1.752 1.574 -0.134; C 0.969 1.900 1.009; C 1.040 0.824 1.915; C 1.841 -0.186 1.315; H 2.949 -0.235 -0.624; H 1.886 2.197 -1.005; H 0.409 2.811 1.151; H 0.553 0.762 2.874; H 2.076 -1.146 1.749; H -1.319 -0.259 1.052; H -1.213 -1.076 -0.526; H 0.346 -0.949 -1.376"}}, {"species": "CpH", "name": "cyclopentadiene", "formula": "C5H6", "smiles": "C1=CCC=C1", "spin": "singlet"}], "notes_on_the_results": {"doubts": ["ωB97M-V's reaction energy is 31 kJ/mol below CCSD(T)'s 350 (both electronic), so the main value is unsure.", "The reaction energy by ωB97M(2) lies 49 kJ/mol outside the range of ωB97M-V, PBE0-D3(BJ) and r²SCAN-D4. Either side may be wrong, as where one determinant describes a species badly.", "The methods disagree on the spin of MoCpH3: the singlet is lower in ωB97M(2). Every value is for the triplet."]}, "run_times": ["search over shapes, conformers and spins, with the learned potential OrbMol-v2, 4 runs (2 to 23 atoms): 10 to 170 s each on 4 vCPUs (AMD EPYC, Intel Xeon).", "PBE0-D3(BJ) relaxations and vibrations, in the DFT code, 2 runs (14 to 23 atoms): 278 to 466 s each on 8 vCPUs (AMD EPYC).", "single points in four functionals, with PBE0's charges and bond orders, in the DFT code, 3 runs (14 to 23 atoms): 123 to 445 s each on 8 vCPUs (AMD EPYC).", "PBE0-D3(BJ) relaxations and vibrations, in the DFT code, 2 runs (2 to 11 atoms): 3 to 23 s each on 4 vCPUs (AMD EPYC).", "single points in four functionals, with PBE0's charges and bond orders, in the DFT code, 2 runs (2 to 11 atoms): 10 to 40 s each on 4 vCPUs (AMD EPYC).", "PBE0 single points without and with spin–orbit coupling, in the DFT code, 2 runs (23 to 25 atoms): 21 to 32 s each on 8 vCPUs (AMD EPYC, Intel Xeon).", "CCSD(T) in a triple-zeta basis, and MP2 in a quadruple-zeta one, in the DFT code, 2 runs (23 to 25 atoms): 34 to 40 s each on one H200.", "PBE0 single points without and with spin–orbit coupling, in the DFT code, 3 runs (2 to 14 atoms): 3 to 94 s each on 4 vCPUs (AMD EPYC).", "CCSD(T) in a triple-zeta basis, and MP2 in a quadruple-zeta one, in the DFT code (2 atoms): 3 s on 4 vCPUs (AMD EPYC).", "CCSD(T) in a triple-zeta basis, and MP2 in a quadruple-zeta one, in the DFT code (14 atoms): 588 s on 16 vCPUs (AMD EPYC).", "CCSD(T) in a triple-zeta basis, and MP2 in a quadruple-zeta one, in the DFT code (11 atoms): 24 s on 8 vCPUs (AMD EPYC).", "search for the saddle point, with the learned potential OrbMol-v2 (25 atoms): 944 s on 4 vCPUs (AMD EPYC).", "PBE0-D3(BJ) saddle search and vibrations, in the DFT code (25 atoms): 449 s on 16 vCPUs (AMD EPYC).", "single points in four functionals, with PBE0's charges and bond orders, in the DFT code (25 atoms): 149 s on 16 vCPUs (AMD EPYC)."]}